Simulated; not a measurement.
{"formula": "PaH2Te", "space_group": "Pmmn", "property": "band gap", "method": {"name": "HSE06, without phonons or spin–orbit coupling", "program": "dft", "known_error": "We have no test on such magnets, and in our tests on four magnetic dioxides of actinides HSE06 missed the measured gap by 0.3 eV on average."}, "notes": ["The least direct gap is taken within one spin.", "HSE06 with spin–orbit coupling isn't set up here for magnets.", "Spin–orbit coupling, which is left out, splits a partly filled f shell, and may change this gap markedly.", "Coordinates of k are in the reciprocal axes of the conventional cell.", "The remaining notes are on the crystal's structure and ground state.", "Few compounds of Pa have been made, so a missing competing phase is likelier than usual.", "A partly filled 5f shell has several states in r²SCAN, and a calculation can end in one that is up to 0.1 eV per atom above the lowest, with another gap and another ranking of the magnetic orders. In our tests, r²SCAN's volumes for metals with moments on uranium, plutonium or americium ran from 6% too small to 15% too large.", "The ground state's moments on protactinium are the spins alone, without the orbital moments that spin–orbit coupling brings. The real moments on protactinium, and their order, may be quite different, and in many such metals they vanish.", "DFT can miss strong correlation in the 5f bands of protactinium, so the real states at the Fermi level may be quite different.", "r²SCAN can give a metal moments that are too large, or that the real one lacks, and can choose the wrong order."], "caution": "The crystal's structure or ground state is in some doubt; see the notes after the results.", "values": {"band_gap_eV": 0.46, "gap_type": "indirect", "valence_top_at": "zone-boundary point k = (0, 0, 0.5)", "conduction_bottom_at": "Γ", "least_direct_gap_eV": 0.51, "least_direct_gap_at": "Γ", "band_gap_with_spin_orbit_eV": null, "sizes_of_the_largest_moments_within_atomic_spheres_μB": {"Pa": 0.73}}, "structure": {"origin_choice": 2, "cell": {"a": 3.893, "b": 6.058, "c": 5.287}, "sites": [["Pa", "2a", 0.25, 0.25, 0.1214], ["H", "4e", 0.25, 0.5589, 0.8965], ["Te", "2b", 0.25, 0.75, 0.3782]], "relaxed_in": "r²SCAN", "starting_structure": "a guess, made by putting other elements into another crystal's structure, and relaxing or resizing it with learned potentials"}, "ground_state": {"method": "r²SCAN", "program": "dft", "energy_above_hull_meV_per_atom": 0, "band_gap_eV": 0.0, "band_gap_with_spin_orbit_eV": 0.0, "magnetic_order": "ferromagnetic", "kind_of_order_is_decided_in_this_method": false}, "notes_on_the_results": {"notes": ["Both edges belong to the majority spin.", "The remaining notes are on the crystal's structure and ground state.", "The magnetic order is undecided, since the lowest states are too close to rank with confidence.", "The ground state's bands, in r²SCAN, touch or overlap only slightly, and that functional can close a real gap.", "Spin–orbit coupling takes the ground state's density of states at the Fermi level from 0.09 to 0.13 per eV per atom."]}, "run_times": {"this_property": ["HSE06 single point with band energies, 3 runs (8 atoms, 175 k-points, spin-polarised): from 2.0 min (bands at 7 k-points) to 5.9 min (bands at 14 k-points) on 16 vCPUs, summing to 12 min.", "PBEsol+U single point, 2 runs (8 atoms, 24 k-points, spin-polarised): 5 s each on 4 vCPUs (AMD EPYC).", "PBEsol+U search for the lowest filling of the orbitals (8 atoms, 24 k-points, spin-polarised, light settings): 20 s on 4 vCPUs (AMD EPYC).", "Together these used 3.3 vCPU-hours."]}}